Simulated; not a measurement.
{"formula": "GaTaF6", "space_group": "Fm-3m", "property": "surface energy and band edges", "of": {"face": "(1 1 0)", "termination": "2 F, with GaTaF2 at 1.35 Å beneath it as cut"}, "method": {"name": "r²SCAN on a slab, with HSE06 for the band edges that are marked so", "program": "dft", "known_error": "In our tests on ten faces, ionisation energies were on average 0.4 eV off in HSE06 and 0.8 in r²SCAN, and up to 1.1 and 1.7 too low (MgO), and seven faces' affinities 0.3 and 0.4 eV off on average, and up to 0.9 and 1.2; the surface energy is untested."}, "notes": ["The band edges are the crystal's own, and leave out the face's states in the gap.", "The cut breaks 6.9 Ga–F (2.62 Å) bonds per nm², for the two new faces together.", "The slab is bare and stoichiometric. A learned potential (PET-OMat) chose its cut and starting positions, from which r²SCAN relaxed it, with its middle held. A reconstruction may have been missed.", "The remaining notes are on the crystal's structure and ground state.", "The gap of a halide in r²SCAN is typically 25 to 35% too narrow, by our tests.", "With spin–orbit coupling a gap in r²SCAN is usually too narrow, so it needn't be nearer the real one than the gap without."], "caution": "Some of these results are doubtful; see the notes after them.", "values": {"surface_energy_J_per_m2": 0.07, "ionisation_energy_eV": 8.1, "electron_affinity_eV": 3.57, "ionisation_energy_hse06_eV": 8.48, "electron_affinity_hse06_eV": 3.15, "gap_at_face_eV": 3.95, "filled_surface_states_above_valence_top_eV": 0.59, "tensile_surface_stress_averaged_over_directions_N_per_m": 0.4, "outer_atoms_move_out_from_slab_middle_A": {"F": -0.22}}, "structure": {"cell": {"a": 9.056}, "sites": [["Ga", "4a", 0, 0, 0], ["Ta", "4b", 0.5, 0.5, 0.5], ["F", "24e", 0.2894, 0, 0]], "relaxed_in": "r²SCAN", "starting_structure": "a calculated one, made by putting other elements into a structure from the Materials Project or the Crystallography Open Database and relaxing it with the learned potential PET-OMat", "slab": {"atoms": 48, "thickness_A": 19.2, "surface_cell": {"a": 6.4, "b": 9.06, "gamma": 90.0}}}, "ground_state": {"method": "r²SCAN", "program": "dft", "energy_above_hull_meV_per_atom": 50, "magnetic_order": "none"}, "notes_on_the_results": {"notes": ["The face is weakly bound and r²SCAN lacks long-range dispersion forces, so its surface energy may be too low.", "The values leave out spin–orbit coupling, which takes the crystal's gap from 4.53 to 4.41 eV, and can move both band edges."]}, "run_times": {"this_property": ["The learned potential PET-OMat, first guess at the structure, which DFT may not use (8 atoms): 10 s on 4 vCPUs (AMD EPYC).", "The learned potential PET-OMat, screening and relaxations of candidate slabs, 3 runs (at most 128 atoms): from 90 s (1 face) to 8.2 min (8 faces) on 16 vCPUs (AMD EPYC), summing to 12 min.", "r²SCAN relaxation in a fixed cell, 5 runs (cell with vacuum): from 12 s (24 atoms, 9 k-points, 5 steps) to 99 s (48 atoms, 6 k-points, 21 steps) on 16 vCPUs, summing to 2.8 min.", "r²SCAN single point, 8 runs: from 8 s (8 atoms, 96 k-points) to 77 s (40 atoms, 16 k-points, cell with vacuum) on 4 vCPUs (Intel Xeon), summing to 5.0 min.", "r²SCAN single point, 2 runs (48 atoms, cell with vacuum): 17 s (8 k-points) and 17 s (12 k-points) on 16 vCPUs.", "r²SCAN single point with band energies, 2 runs (cell with vacuum): 34 s (40 atoms, 16 k-points, bands at 10 k-points) and 44 s (48 atoms, 12 k-points, bands at 14 k-points) on 16 vCPUs (Intel Xeon).", "r²SCAN single point with band energies, 2 runs (8 atoms, bands at 1 k-point): 6 s (3×3×3 k-mesh) and 6 s (4×4×4 k-mesh) on 4 vCPUs (Intel Xeon).", "HSE06 single point with band energies (8 atoms, 3×3×3 k-mesh, bands at 1 k-point): 8 s on 16 vCPUs (AMD EPYC).", "HSE06 single point, 2 runs (4 k-points, cell with vacuum): 15 s (24 atoms) and 37 s (32 atoms) on 16 vCPUs (Intel Xeon).", "Together these used 5.0 vCPU-hours.", "These runs were for 3 cuts of its faces together."]}}